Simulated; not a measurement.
{"formula": "Cu2HfTe3", "space_group": "C2/m", "property": "self-trapping of a carrier as a small polaron", "of": {"carrier": "hole"}, "method": {"name": "r²SCAN supercell at one k-point, searched from several distortions in PBEsol, with the carrier's self-interaction avoided by taking its energy from an orbital of the distorted, neutral cell and its forces from a run with a twentieth of it", "program": "VASP 6.6.1, with our DFT code for the permittivities", "known_error": "In 34 cases in oxides and halides, of which only three were free holes, it agreed with measurement on whether a carrier traps itself."}, "notes": ["A starting distortion around a single atom was calculated for Te and Cu, and for no other element. A lower state may have been missed, since the starting structures covered two of the three sites of Te.", "Only a few of the crystal's bonds and sites were distorted, so a trap elsewhere isn't ruled out.", "The values leave out spin–orbit coupling.", "The remaining notes are on the crystal's structure and ground state.", "The ground state's two gaps alone don't show whether spin–orbit coupling has inverted the bands.", "r²SCAN puts Cu's and Ag's filled d levels too high, so such a compound's gap is typically 0.6 to 1.1 eV too narrow, and can close."], "structure": {"cell": {"a": 20.421, "b": 4.079, "c": 7.314, "beta": 98.89}, "sites": [["Cu", "4i", 0.0487, 0, 0.1492], ["Cu", "4i", 0.2859, 0, 0.5752], ["Hf", "4i", 0.3535, 0, 0.9469], ["Te", "4i", 0.0807, 0, 0.8226], ["Te", "4i", 0.2496, 0, 0.2176], ["Te", "4i", 0.4152, 0, 0.6389]], "relaxed_in": "r²SCAN", "starting_structure": "a measured one from the Crystallography Open Database"}, "values": {"trapping_energy_eV": 0.0}, "ground_state": {"method": "r²SCAN", "program": "our DFT code", "energy_above_hull_meV_per_atom": 0, "magnetic_order": "none"}, "notes_on_the_results": {"notes": ["The supercell has 48 atoms, and its images lie 11.0 Å apart. In that cell, at one mean-value k-point, away from Γ, VASP relaxed six starting distortions with PBEsol, in which none bound the hole, and then the likeliest of them with r²SCAN. In r²SCAN, at that k-point, the undistorted cell's highest filled orbital is 54% on Te, 37% on Cu and 9% on Hf, counting only what lies within spheres about the atoms.", "No self-trapped hole was found. From the likeliest starting structure it spread too far to count as localised in both functionals, even when the forces that it exerts on the atoms were artificially increased. So the trapping energy is given as 0. A large polaron, wider than the cell, isn't ruled out."]}, "run_times": {"this_property": ["Our DFT code, r²SCAN single point (12 atoms, 36 k-points): 8 s on 4 vCPUs (AMD EPYC 9R45).", "Our DFT code, r²SCAN DFPT permittivity and Born charges with their ground state (12 atoms, 36 k-points): 3.2 min on 16 vCPUs (AMD EPYC).", "Our DFT code, r²SCAN DFPT Γ-point phonons with their ground state (12 atoms, 36 k-points): 29 min on 16 vCPUs (Intel Xeon)."]}}